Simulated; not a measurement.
{"formula": "NiP5O14", "space_group": "P2_1/c", "property": "Bader charges", "method": {"name": "r²SCAN+U (U = 2.4 eV on Ni), with Bader's analysis of the density", "program": "our DFT code", "known_error": "In our tests on over 100 crystals, our DFT code's and VASP's mean charges of an element differed by 0.01 e in the median, and by about 0.3 e at most, in perchlorates, where our DFT code's match a calculation with all the electrons."}, "notes": ["Sites are numbered by element in the order of the structure's list, and are given only where an element's atoms differ by 0.05 e or more.", "A Bader charge is not an oxidation state: in a salt it's usually smaller, and in an alloy it also counts how the atoms share the space.", "Our own script averages the atoms' charges, and gives any maximum of the density on a bond between two like atoms of a non-metal or metalloid to those atoms.", "The remaining notes are on the crystal's structure and ground state.", "In our tests on oxides of divalent Mn or Ni, the gap in r²SCAN with a U was mostly too narrow, by up to 1.8 eV.", "r²SCAN+U can choose the wrong magnetic order, or give one to a crystal that really has none."], "caution": "The crystal's structure or ground state is in some doubt; see the notes after the results.", "values": {"mean_charges_e": {"Ni": 1.52, "P": 3.88, "O": -1.49}, "charges_of_unlike_sites_e": {"P1": 3.89, "P2": 3.87, "P3": 3.86, "P4": 3.85, "P5": 3.91, "O1": -1.5, "O2": -1.5, "O3": -1.59, "O4": -1.59, "O5": -1.6, "O6": -1.51, "O7": -1.42, "O8": -1.59, "O9": -1.47, "O10": -1.59, "O11": -1.19, "O12": -1.6, "O13": -1.28, "O14": -1.49}, "mean_basin_volumes_Å3": {"Ni": 8.6, "P": 2.9, "O": 16.2}}, "structure": {"cell": {"a": 9.615, "b": 8.158, "c": 15.119, "beta": 121.75}, "sites": [["Ni", "4e", 0.1998, 0.2081, -0.0017], ["P", "4e", 0.0561, 0.2203, 0.6451], ["P", "4e", 0.1507, 0.5585, 0.6428], ["P", "4e", 0.2783, 0.5945, 0.9675], ["P", "4e", 0.305, 0.067, 0.8371], ["P", "4e", 0.4093, 0.7244, 0.8383], ["O", "4e", 0.0307, 0.6865, 0.6268], ["O", "4e", 0.101, 0.1655, 0.5712], ["O", "4e", 0.1092, 0.1025, 0.189], ["O", "4e", 0.1206, 0.1125, 0.7447], ["O", "4e", 0.1335, 0.7222, 0.8991], ["O", "4e", 0.1793, 0.5083, 0.5598], ["O", "4e", 0.2174, 0.0759, 0.4367], ["O", "4e", 0.2938, 0.6236, 0.3042], ["O", "4e", 0.3111, 0.0785, 0.9368], ["O", "4e", 0.3238, 0.6036, 0.7454], ["O", "4e", 0.3643, 0.6277, 0.0819], ["O", "4e", 0.3996, 0.6424, 0.9297], ["O", "4e", 0.4272, 0.1527, 0.8215], ["O", "4e", 0.4214, 0.2429, 0.1292]], "relaxed_in": "r²SCAN+U (U = 2.4 eV on Ni)", "starting_structure": "a calculated one from the Alexandria database"}, "ground_state": {"method": "r²SCAN+U", "program": "our DFT code", "energy_above_hull_meV_per_atom": 64, "magnetic_order": "ferromagnetic", "kind_of_order_is_decided_in_this_method": false}, "notes_on_the_results": {"notes": ["The remaining notes are on the crystal's structure and ground state.", "The magnetic order is undecided, since the lowest states are too close to rank with confidence."]}, "run_times": {"this_property": ["Our DFT code, r²SCAN+U single point with Bader charges (80 atoms, 48 k-points, spin-polarised): 6.3 min on 16 vCPUs (Intel Xeon)."]}}